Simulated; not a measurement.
{"formula": "MoPd5Au2", "space_group": "I4/mmm", "property": "altermagnetism and spin splitting", "method": {"name": "r²SCAN", "program": "dft", "known_error": "Its classing of a given order agreed with a second analysis for all 137 antiferromagnets in our tests, so it is as sure as the calculated order and structure."}, "notes": ["In the calculated order, spins are opposed in all of the Mo–Mo pairs at 3.97 Å and in none at 5.62 Å. The real crystal's pattern can be another.", "The values leave out spin–orbit coupling.", "The remaining notes are on the crystal's structure and ground state.", "r²SCAN can give a metal moments that are too large, or that the real one lacks, and can choose the wrong order."], "structure": {"cell": {"a": 3.971, "c": 15.789}, "sites": [["Mo", "2a", 0, 0, 0], ["Pd", "2b", 0, 0, 0.5], ["Pd", "8g", 0, 0.5, 0.1176], ["Au", "4e", 0, 0, 0.2529]], "relaxed_in": "r²SCAN", "starting_structure": "a calculated one from the Alexandria database"}, "values": {"is_altermagnet": false, "largest_spin_moment_within_a_sphere_μB": 0.88}, "ground_state": {"method": "r²SCAN", "program": "dft", "energy_above_hull_meV_per_atom": 23, "magnetic_order": "antiferromagnetic"}, "notes_on_the_results": {"notes": ["It isn't an altermagnet, since a translation takes one spin's atoms to the other's, which makes the two spins' bands the same at every k-point. None of the orders that were searched is one."]}}